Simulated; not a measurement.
{"formula": "C12H17NS", "space_group": "P2_1", "property": "spin–orbit splittings at the band edges", "method": {"name": "r²SCAN with spin–orbit coupling", "program": "dft", "known_error": "In our tests on 11 semiconductors with no atom heavier than tellurium, r²SCAN's split-off energies were typically 5% under the measured ones (in Carrier and Wei, arXiv:cond-mat/0403409), while its gaps are usually too narrow, and its spin splittings have had only one test against measurement (Sakano et al., arXiv:1205.3005)."}, "notes": ["The bands, and so the gap, were made self-consistent with spin–orbit coupling, with no atom moved.", "Coordinates of k are in the reciprocal axes of the conventional cell.", "The remaining notes are on the crystal's structure and ground state.", "In a crystal of molecules, the gap in r²SCAN+rVV10 was typically 35 to 45% narrower than by G₀W₀ in our tests."], "structure": {"cell": {"a": 7.179, "b": 7.769, "c": 9.88, "beta": 102.66}, "sites": [["C", "2a", 0.0157, 0, 0.1221], ["C", "2a", 0.0975, 0.1627, 0.1376], ["C", "2a", 0.1094, 0.8644, 0.2008], ["C", "2a", 0.1148, 0.5578, 0.5492], ["C", "2a", 0.2664, 0.8221, 0.664], ["C", "2a", 0.2707, 0.1931, 0.2311], ["C", "2a", 0.2825, 0.8922, 0.293], ["C", "2a", 0.2901, 0.6286, 0.6491], ["C", "2a", 0.3624, 0.1108, 0.7595], ["C", "2a", 0.3672, 0.0556, 0.3096], ["C", "2a", 0.4121, 0.9195, 0.7728], ["C", "2a", 0.4184, 0.8569, 0.9196], ["H", "2a", -0.0139, 0.5878, 0.5862], ["H", "2a", 0.0257, 0.2701, 0.0783], ["H", "2a", 0.051, 0.7352, 0.1888], ["H", "2a", 0.1188, 0.4803, 0.9516], ["H", "2a", 0.1017, 0.6144, 0.4462], ["H", "2a", 0.1232, 0.418, 0.5396], ["H", "2a", 0.1268, 0.8428, 0.6897], ["H", "2a", 0.2238, 0.1305, 0.7859], ["H", "2a", 0.2595, 0.8815, 0.5626], ["H", "2a", 0.2777, 0.8703, 0.9442], ["H", "2a", 0.2999, 0.5666, 0.7505], ["H", "2a", 0.3553, 0.7863, 0.3543], ["H", "2a", 0.3521, 0.1557, 0.6532], ["H", "2a", 0.4291, 0.479, 0.5305], ["H", "2a", 0.468, 0.1889, 0.8291], ["H", "2a", 0.4613, 0.7221, 0.9327], ["H", "2a", 0.4799, 0.4323, 0.005], ["N", "2a", 0.4602, 0.5816, 0.5954], ["S", "2a", 0.3449, 0.4082, 0.262]], "relaxed_in": "r²SCAN+rVV10", "starting_structure": "a measured one from the Crystallography Open Database"}, "values": {"r²SCAN_gap_without_the_coupling_eV": 3.63, "r²SCAN_gap_with_the_coupling_eV": 3.63, "valence_top_at": "zone-boundary point k = (0.5, 0.5, −0.5)", "conduction_bottom_at": "zone-boundary point k = (0, 0, 0.5)", "valence_spin_splitting_meV": 0, "conduction_spin_splitting_meV": 0, "conduction_spin_splitting_coefficient_α_eV_Å": "under 0.05"}, "ground_state": {"method": "r²SCAN+rVV10", "program": "dft", "energy_above_hull_meV_per_atom": 112, "magnetic_order": "none"}, "notes_on_the_results": {"notes": ["Without the coupling, neither edge is a threefold level that lies clear of the other bands, so no split-off energy is given.", "Spins at the valence edge: the band's two branches lie within 1 meV of each other. At the zone-boundary point k = (0.5, 0.5, −0.5) the level is fourfold, or nearly, so no one linear coefficient describes it.", "Spins at the conduction edge: the band's two branches lie within 1 meV of each other. Near the zone-boundary point k = (0, 0, 0.5) they have no splitting that is linear in k, or one with a coefficient under 0.05 eV Å."]}, "run_times": {"this_property": ["r²SCAN single point, 2 runs (62 atoms): 5 s (24 k-points) and 12 s (72 k-points) on 16 vCPUs (AMD EPYC).", "r²SCAN single point with band energies, 3 runs (62 atoms, 24 k-points): from 9 s (bands at 9 k-points) to 22 s (bands at 56 k-points) on 16 vCPUs (AMD EPYC), summing to 52 s.", "r²SCAN+SOC single point with band energies (62 atoms, 24 k-points, with a search for the band edges over many further k-points): 92 s on 16 vCPUs (AMD EPYC).", "Together these used 43 vCPU-minutes."]}}